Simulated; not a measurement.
{"formula": "Fe2Co", "space_group": "C2/m", "property": "Bader charges", "method": {"name": "r²SCAN, with Bader's analysis of the density", "program": "our DFT code", "known_error": "In our tests on over 100 crystals, our DFT code's and VASP's mean charges of an element differed by 0.01 e in the median, and by about 0.3 e at most, in perchlorates, where our DFT code's match a calculation with all the electrons."}, "notes": ["Sites are numbered by element in the order of the structure's list, and are given only where an element's atoms differ by 0.05 e or more.", "A Bader charge is not an oxidation state: in a salt it's usually smaller, and in an alloy it also counts how the atoms share the space.", "Our own script averages the atoms' charges, and gives any maximum of the density on a bond between two like atoms of a non-metal or metalloid to those atoms.", "Electrons between the atoms, as in an electride, count as an atom's unless the density has a maximum there.", "The remaining notes are on the crystal's structure and ground state.", "r²SCAN puts the magnetic metals Cr, Fe and Co too low in energy beside many of their compounds, so one that has been made can seem unstable, most of all where that element is among its competing phases.", "r²SCAN can give a metal moments that are too large, or that the real one lacks, and can choose the wrong order."], "caution": "The crystal's structure or ground state is in some doubt; see the notes after the results.", "values": {"mean_charges_e": {"Fe": 0.1, "Co": -0.2}, "charges_of_unlike_sites_e": {"Fe1": 0.14, "Fe2": 0.13, "Fe3": 0.07}, "mean_basin_volumes_Å3": {"Fe": 11.3, "Co": 11.8}}, "structure": {"cell": {"a": 8.999, "b": 2.838, "c": 5.688, "beta": 108.7}, "sites": [["Fe", "2a", 0, 0, 0], ["Fe", "2c", 0, 0, 0.5], ["Fe", "4i", 0.3297, 0, 0.1693], ["Co", "4i", 0.334, 0, 0.6657]], "relaxed_in": "r²SCAN", "starting_structure": "a calculated one from the Alexandria database"}, "ground_state": {"method": "r²SCAN", "program": "our DFT code", "energy_above_hull_meV_per_atom": 34, "magnetic_order": "ferromagnetic"}, "notes_on_the_results": {"notes": ["The remaining notes are on the crystal's structure and ground state.", "Another structure of this formula, one from Alexandria in space group Cmmm, lies 32 meV per atom below the crystal."]}, "run_times": {"this_property": ["Our DFT code, r²SCAN single point with Bader charges (6 atoms, 1,152 k-points, spin-polarised): 60 s on 16 vCPUs (Intel Xeon)."]}}